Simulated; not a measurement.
{"formula": "TlCuAlF6", "space_group": "C2", "property": "orbital make-up of the electronic states", "method": {"name": "r²SCAN+U (U = 3 eV on Cu), with Löwdin's projections of the states", "program": "our DFT code", "known_error": "In our tests on eleven compounds of Cr to Ni, VASP's U, which acts on other orbitals than our DFT code's, gave the d states 1 to 9 points more of the valence edge, in one made the lowest empty state another band's, and moved the d states' centre up by up to 0.4 eV and the anion's p down by up to 0.6 in the five where those were compared, while another choice of orbitals often changes a share by 10 to 60% of itself."}, "notes": ["Our DFT code projects the states on free atoms' orbitals, made orthogonal by Löwdin's method, and our own script averages over energy, so counts and shares are approximate.", "A shell's centre is the mean energy of the middle 80% of its filled states, over all its element's atoms, and its marks are the means around their 10% and 90% points. Its count includes its share of the bonds, so a formally empty shell has one too.", "What a shell has below the lowest energy that is counted, as in the 2s bands of N, O and F, is left out, so its count can be short.", "Energies are from the valence-band top, and states are counted down to −12 eV, or −17 for Tl 6s. A shell may have gaps between its marks, so its centre is a mean and needn't be a level. Weight in a distant band can pull a mark far out, and the centre too.", "The U lowers the filled states of the shell that it acts on and raises the empty ones, so these figures depend on its size.", "The shares of the highest filled and the lowest empty state are means over any states that are degenerate with them. Those within 0.3 eV can differ, since a flatter band nearby can outweigh that state.", "The rest of the states lies in shells that aren't named, such as most elements' outer s, or in no orbital, as between the atoms. Most metals' empty p shells aren't projected on, so their neighbours' counts and shares take in part of that weight.", "These states are calculated without spin–orbit coupling, which would split Tl 6p.", "The remaining notes are on the crystal's structure and ground state.", "In our tests on five chlorides and bromides, the gap in r²SCAN with a U was up to 1.5 eV too narrow. We have tested no fluoride, whose gap may be several eV too narrow.", "r²SCAN+U can choose the wrong magnetic order, or give one to a crystal that really has none.", "Where Cu is beyond divalent, the gap and the moments can be false: r²SCAN with a U gave both to LaCuO₃, whose films are paramagnetic metals (Wang et al., arXiv:2504.07369, 2025).", "With a U, an order of the d orbitals can distort a crystal far more than it really does."], "caution": "The crystal's structure or ground state is in some doubt; see the notes after the results.", "values": {"filled_shells": {"Tl 6s": {"electrons_per_atom": 1.9, "centre_eV": -1.41, "lower_mark_eV": -4.4, "upper_mark_eV": -0.2}, "Tl 6p": {"electrons_per_atom": 0.3, "centre_eV": -3.39, "lower_mark_eV": -5.3, "upper_mark_eV": -1.8}, "Cu 3d": {"electrons_per_atom": 9.1, "centre_eV": -3.16, "lower_mark_eV": -5.5, "upper_mark_eV": -1.0}, "Al 3p": {"electrons_per_atom": 0.5, "centre_eV": -4.34, "lower_mark_eV": -5.4, "upper_mark_eV": -2.1}, "F 2p": {"electrons_per_atom": 5.7, "centre_eV": -3.31, "lower_mark_eV": -5.3, "upper_mark_eV": -1.7}}, "shares_within_0.3_eV_of_the_valence_band_top_percent": {"F 2p": 42, "Cu 3d": 29, "Tl 6s": 27, "the rest": 1}, "shares_within_0.3_eV_of_the_conduction_band_bottom_percent": {"Cu 3d": 80, "F 2p": 16, "the rest": 3}, "shares_of_the_highest_filled_state_percent": {"F 2p": 41, "Tl 6s": 37, "Cu 3d": 21, "the rest": 1}, "shares_of_the_lowest_empty_state_percent": {"Cu 3d": 81, "F 2p": 15, "Tl 6p": 1, "Al 3p": 1, "the rest": 3}, "other_spins_edge_below_the_valence_band_top_eV": 0.05, "other_spins_edge_above_the_conduction_band_bottom_eV": 2.81, "top_and_bottom_have_opposite_spins": false}, "structure": {"cell": {"a": 5.095, "b": 9.027, "c": 6.055, "beta": 90.45}, "sites": [["Tl", "2a", 0, 0, 0], ["Cu", "2b", 0, 0.331, 0.5], ["Al", "2b", 0, 0.6661, 0.5], ["F", "4c", 0.135, 0.521, 0.3332], ["F", "4c", 0.18, 0.8081, 0.3393], ["F", "4c", 0.2218, 0.1845, 0.3155]], "relaxed_in": "r²SCAN+U (U = 3 eV on Cu)", "starting_structure": "a calculated one from the Alexandria database"}, "ground_state": {"method": "r²SCAN+U", "program": "our DFT code", "energy_above_hull_meV_per_atom": 35, "magnetic_order": "ferromagnetic", "kind_of_order_is_decided_in_this_method": false}, "notes_on_the_results": {"notes": ["The remaining notes are on the crystal's structure and ground state.", "The crystal's relaxation began in space group P312 with 9 atoms in the primitive cell, and didn't keep that symmetry.", "The magnetic order is undecided, since the lowest states are too close to rank with confidence.", "The electrons with a U may settle in several states, and this is the lowest that a search found in this cell."]}, "run_times": {"this_property": ["Our DFT code, r²SCAN+U single point with density of states (9 atoms, 144 k-points, 1,521-point k-mesh for the density of states, spin-polarised): 65 s on 16 vCPUs (Intel Xeon)."]}}